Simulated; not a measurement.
{"formula": "CrTiVSe4", "space_group": "Cm", "property": "lattice thermal conductivity", "of": {"temperature_K": 600}, "method": {"name": "the phonons' Boltzmann equation with three-phonon, four-phonon and isotope scattering but none by spins, and wave-like tunnelling between branches, on forces from r²SCAN", "program": "The DFT code, phono3py 4.13 and FourPhonon 1.3, with our own scripts for the force constants", "known_error": "In our test of r²SCAN near 300 K on 44 crystals that are bonded in three dimensions, it lay typically 13% above single crystals' measured values and 50% above polycrystals', and one in ten was off by a factor of 2. None of those was a metal or a magnet, or held hydrogen."}, "notes": ["The crystal is taken as perfectly ordered, and any mixing of its elements on one kind of site, as in a solid solution, would usually lower the conductivity, and greatly if their masses differ widely.", "The conductivity is a mean over directions, for the perfect lattice as it is at 0 K, whether or not that survives to this temperature.", "The force constants were fitted to the forces in 100 randomly displaced supercells, with Born charges found by perturbation theory with PBEsol+U, on the crystal as relaxed in that, with a U of 2.8 eV on Cr, 4 eV on Ti and 2.4 eV on V.", "The forces are those of the antiferromagnetic state that was calculated, at 0 K. Heat that the spins carry is left out, and so is their scattering of phonons. That scattering would lower the lattice's part, above all where the spins are disordered. In our test at 300 K, MnF₂, MnO and MnTe, and NiO and Fe₂O₃ with a U, came out at 0.7 to 1.4 times their measured conductivities, but Cr₂O₃ at 3.4 times.", "The strongest bonds set the cubic forces' share, which says little of a loosely held atom.", "The carriers' medians are weighted by the heat that each mode carries, and that of the free path needn't be the product of the other two. These medians follow whichever modes still carry the heat, so more scattering can raise them.", "Branches are counted from the lowest at each wavevector.", "The phonons' mesh has 1,530 wavevectors, and a listed mode's share of the heat is that of all its equivalent wavevectors together. The modes nearest Γ also stand for the longer waves that the mesh misses, so their shares, and those of the lowest frequencies, depend on the mesh.", "Tunnelling between branches is in the conductivity, and is left out of the shares of the heat and of the medians.", "An element's sites are numbered in the order in which the structure lists them.", "The heat capacity and the diffusivity too are the vibrations' alone.", "Wavevectors q are in the reciprocal axes of the conventional cell.", "The remaining notes are on the crystal's structure and ground state.", "r²SCAN can choose the wrong magnetic order, or give one to a crystal that really has none."], "caution": "The crystal's structure or ground state is in some doubt; see the notes after the results.", "values": {"conductivity_W_per_m_K": 3.0, "conductivity_by_axis_W_per_m_K": {"a": 2.5, "b": 3.5, "c": 2.8}, "principal_conductivities_W_per_m_K": [2.5, 2.9, 3.5], "isotopically_pure_conductivity_W_per_m_K": 3.0, "conductivity_in_100_nm_grains_W_per_m_K": 2.4, "conductivity_by_axis_within_one_100_nm_grain_W_per_m_K": {"a": 2.0, "b": 2.8, "c": 2.2}, "frequency_below_which_heat_is_carried_in_100_nm_grains_cm-1": {"50%": 69, "90%": 141}, "percent_of_heat_by_the_lowest_three_branches_in_100_nm_grains": 76, "lattice_thermal_diffusivity_mm2_per_s": 1.5, "isochoric_heat_capacity_MJ_per_m3_K": 2.04, "heat_carriers": {"median_free_path_nm": 17, "median_speed_km_per_s": 2.5, "median_lifetime_ps": 6.4, "percent_of_heat_capacity_that_carries_half_the_heat": 1.7}, "frequency_below_which_heat_is_carried_cm-1": {"50%": 62, "90%": 132}, "percent_of_heat_by_frequency_cm-1": {"0 to 20": 7, "20 to 40": 21, "40 to 60": 21, "60 to 80": 19, "80 to 100": 11, "100 to 120": 7, "120 to 140": 5, "140 to 160": 3, "160 to 180": 2, "over 180": 3}, "percent_of_heat_by_branch": {"1": 29, "2": 22, "3": 29, "4": 3, "5": 3, "6": 3, "7 to 21": 10}, "modes_that_carry_the_most_heat": [{"branch": 3, "at": "q = (1/5, 0, 0)", "equivalent_wavevectors": 2, "frequency_cm-1": 25, "speed_km_per_s": 4.4, "lifetime_ps": 50, "percent_of_heat": 2.3}, {"branch": 3, "at": "q = (0, 1/17, 0)", "equivalent_wavevectors": 2, "frequency_cm-1": 25, "speed_km_per_s": 4.6, "lifetime_ps": 42, "percent_of_heat": 2.1}, {"branch": 1, "at": "q = (1/5, 1/17, 0)", "equivalent_wavevectors": 4, "frequency_cm-1": 20, "speed_km_per_s": 2.6, "lifetime_ps": 56, "percent_of_heat": 1.6}, {"branch": 3, "at": "q = (1/5, 1/17, −1/9)", "equivalent_wavevectors": 4, "frequency_cm-1": 38, "speed_km_per_s": 4.4, "lifetime_ps": 17, "percent_of_heat": 1.5}, {"branch": 3, "at": "q = (0, 0, 1/9)", "equivalent_wavevectors": 2, "frequency_cm-1": 32, "speed_km_per_s": 4.9, "lifetime_ps": 19, "percent_of_heat": 1.2}, {"branch": 2, "at": "q = (1/5, 0, −1/9)", "equivalent_wavevectors": 2, "frequency_cm-1": 18, "speed_km_per_s": 3.0, "lifetime_ps": 49, "percent_of_heat": 1.1}, {"branch": 3, "at": "q = (1/5, 0, −1/9)", "equivalent_wavevectors": 2, "frequency_cm-1": 30, "speed_km_per_s": 4.6, "lifetime_ps": 18, "percent_of_heat": 1.0}, {"branch": 2, "at": "q = (0, 1/17, 1/9)", "equivalent_wavevectors": 4, "frequency_cm-1": 25, "speed_km_per_s": 2.9, "lifetime_ps": 29, "percent_of_heat": 1.0}], "heat_capacity_weighted_anharmonic_linewidth_percent_of_frequency": 2.1, "cubic_forces_at_classical_thermal_displacements_percent_of_harmonic": 25, "four_phonon_percent_of_heat_carrying_phonons_scattering": 7, "tunnelling_percent_of_conductivity": 6}, "structure": {"cell": {"a": 13.449, "b": 3.649, "c": 6.382, "beta": 117.01}, "sites": [["Cr", "2a", 0, 0, 0], ["Ti", "2a", 0.4848, 0, 0.4303], ["V", "2a", 0.742, 0, 0.7253], ["Se", "2a", 0.1095, 0, 0.7518], ["Se", "2a", 0.3799, 0, 0.7032], ["Se", "2a", 0.6237, 0, 0.2631], ["Se", "2a", 0.861, 0, 0.1708]], "relaxed_in": "r²SCAN", "starting_structure": "a calculated one, made by putting other elements into a structure from the Materials Project or the Crystallography Open Database and relaxing it with the learned potential PET-OMat"}, "ground_state": {"method": "r²SCAN", "program": "dft", "energy_above_hull_meV_per_atom": 26, "magnetic_order": "antiferromagnetic"}, "notes_on_the_results": {"notes": ["The direction of the lowest principal value lies 10° from a.", "The conductivity would be 8% higher without four-phonon scattering, and unchanged in the relaxation-time approximation.", "Our own correction for the longest sound waves, which phono3py's mesh samples poorly, gives 8% of the conductivity.", "The grains' walls are taken to scatter every phonon. The conductivity in grains includes 0.19 W/(m K) of tunnelling, which was calculated again with the walls' scattering added to the modes' widths. The values by axis within one grain include tunnelling.", "Tunnelling isn't calculated again for the mean values without four-phonon scattering and with one isotope of each element, but is held at 0.18 W/(m K).", "By the fitted force constants, the lowest optical mode at Γ is 103 cm⁻¹, moving the atoms mostly along b, with 67% of its kinetic energy on Se (39% on Se4 and 20% on Se3) and 23% on Ti; and the lowest mode of the waves that double the cell, at q = (1, 0, 1/2), is 58 cm⁻¹, with 67% of its kinetic energy on Se (21% on Se4 and 21% on Se3), 12% on Ti, 11% on V and 11% on Cr. A mode can be low because its atoms are heavy, so these shares needn't show which atom is held most loosely.", "A separate calculation of its harmonic spectrum, by frozen waves, found no imaginary mode at its own wavevectors.", "The remaining notes are on the crystal's structure and ground state.", "Against the structure on which the magnetic orders were first compared, the lowest one's relaxation shifts atoms by up to 0.10 Å.", "Calculated moments can open a gap as narrow as this crystal's in one that is really a metal, as r²SCAN's do in TaSe₂, though a real gap may also be wider."]}, "run_times": {"this_property": ["Drawing of randomly displaced supercells: 2 s on 4 vCPUs (AMD EPYC).", "r²SCAN single point, 104 runs (spin-polarised): from 63 s (42 atoms, 18 k-points) to 7.0 min (70 atoms, 24 k-points) on 16 vCPUs (AMD EPYC), summing to 5.8 h.", "PBEsol+U single point, 4 runs (14 atoms, spin-polarised): from 14 s (20 k-points, light settings) to 23 s (40 k-points) on 4 vCPUs (AMD EPYC), summing to 73 s.", "PBEsol+U single point (14 atoms, 160 k-points, spin-polarised): 22 s on 16 vCPUs (AMD EPYC).", "PBEsol+U search for the lowest filling of the orbitals, 2 runs (14 atoms, 15 k-points, spin-polarised, light settings): 11 s to 2.4 min each on 4 vCPUs (AMD EPYC).", "PBEsol+U relaxation (14 atoms, 80 k-points, spin-polarised, 7 steps): 36 s on 16 vCPUs (AMD EPYC).", "PBEsol+U single point with band energies, 3 runs (14 atoms, 160 k-points, spin-polarised): from 22 s (bands at 26 k-points) to 49 s (bands at 127 k-points) on 16 vCPUs (AMD EPYC), summing to 95 s.", "PBEsol+U DFPT permittivity and Born charges with their ground state (14 atoms, 160 k-points, spin-polarised): 14 min on 32 vCPUs (AMD EPYC).", "phono3py and FourPhonon, phonon Boltzmann transport with three-phonon scattering and randomly sampled four-phonon processes, after a fit of force constants to given forces (7 atoms, 1,530 three-phonon q-points): 6.8 min on 16 vCPUs (AMD EPYC).", "Together these used 103 vCPU-hours."]}}